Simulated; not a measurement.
{"formula": "C13H15FN2O3", "space_group": "P-1", "property": "electric field gradients and quadrupole couplings", "method": {"name": "r²SCAN+rVV10", "program": "dft", "known_error": "In our tests on 74 crystals, 83 quadrupole couplings of various elements lay typically 10% from the measured ones, and within 25% four times in five, though small ones can be far off."}, "notes": ["The gradients are for atoms at rest. Vzz is the tensor's principal value of largest size. A coupling is the size of eQVzz/h, for the isotope's tabulated quadrupole moment Q (Stone, IAEA, INDC(NDS)-0833, 2021). A site's number counts its element's sites in the structure's order.", "Our tests had no ²H, and no ¹⁴N in a molecule. Where water or a CH₃, NH₃ or NH₄ group turns, a measured coupling is an average, and can be far smaller.", "The remaining notes are on the crystal's structure and ground state.", "In a crystal of molecules, the gap in r²SCAN+rVV10 was typically 35 to 45% narrower than by G₀W₀ in our tests."], "structure": {"cell": {"a": 6.533, "b": 7.855, "c": 12.06, "alpha": 78.7, "beta": 80.45, "gamma": 80.96}, "sites": [["C", "2i", 0.0065, 0.1485, 0.3211], ["C", "2i", 0.038, 0.8804, 0.7818], ["C", "2i", 0.1121, 0.1429, 0.1226], ["C", "2i", 0.1515, 0.3991, 0.824], ["C", "2i", 0.1977, 0.1941, 0.3325], ["C", "2i", 0.2, 0.3587, 0.6179], ["C", "2i", 0.2619, 0.4341, 0.9175], ["C", "2i", 0.3057, 0.1898, 0.1315], ["C", "2i", 0.3025, 0.3893, 0.714], ["C", "2i", 0.3482, 0.212, 0.2371], ["C", "2i", 0.4014, 0.7012, 0.1683], ["C", "2i", 0.5038, 0.7398, 0.264], ["C", "2i", 0.4804, 0.1992, 0.0335], ["H", "2i", 0.0216, 0.5025, 0.8074], ["H", "2i", 0.0795, 0.1207, 0.0418], ["H", "2i", 0.0876, 0.2744, 0.8511], ["H", "2i", 0.0659, 0.4582, 0.6027], ["H", "2i", 0.1875, 0.9172, 0.7885], ["H", "2i", 0.1584, 0.4329, 0.9981], ["H", "2i", 0.2292, 0.2114, 0.4145], ["H", "2i", 0.1467, 0.23, 0.6379], ["H", "2i", 0.2729, 0.8019, 0.1469], ["H", "2i", 0.3131, 0.5643, 0.8928], ["H", "2i", 0.3409, 0.5748, 0.1944], ["H", "2i", 0.3131, 0.3642, 0.54], ["H", "2i", 0.3922, 0.7369, 0.3423], ["H", "2i", 0.4996, 0.2434, 0.2453], ["H", "2i", 0.5504, 0.8713, 0.24], ["O", "2i", 0.1236, 0.8158, 0.4943], ["O", "2i", 0.3121, 0.9294, 0.5853], ["O", "2i", 0.3501, 0.8916, 0.9525], ["N", "2i", 0.1549, 0.8672, 0.5792], ["N", "2i", 0.4455, 0.3054, 0.9343], ["F", "2i", 0.3719, 0.5588, 0.6785]], "relaxed_in": "r²SCAN+rVV10", "starting_structure": "a measured one from the Crystallography Open Database"}, "values": {"sites": {"C1": {"Vzz_1e21_V_per_m2": -3.13, "asymmetry": 0.54}, "C2": {"Vzz_1e21_V_per_m2": 3.33, "asymmetry": 0.25}, "C3": {"Vzz_1e21_V_per_m2": 3.02, "asymmetry": 0.14}, "C4": {"Vzz_1e21_V_per_m2": -0.52, "asymmetry": 0.76}, "C5": {"Vzz_1e21_V_per_m2": 3.38, "asymmetry": 0.24}, "C6": {"Vzz_1e21_V_per_m2": 0.69, "asymmetry": 0.1}, "C7": {"Vzz_1e21_V_per_m2": 2.99, "asymmetry": 0.29}, "C8": {"Vzz_1e21_V_per_m2": 2.84, "asymmetry": 0.38}, "C9": {"Vzz_1e21_V_per_m2": 5.84, "asymmetry": 0.07}, "C10": {"Vzz_1e21_V_per_m2": 3.21, "asymmetry": 0.14}, "C11": {"Vzz_1e21_V_per_m2": 3.16, "asymmetry": 0.36}, "C12": {"Vzz_1e21_V_per_m2": -0.87, "asymmetry": 0.78}, "C13": {"Vzz_1e21_V_per_m2": 3.02, "asymmetry": 0.48}, "H1": {"Vzz_1e21_V_per_m2": 2.73, "asymmetry": 0.03, "isotope": "2H", "quadrupole_coupling_size_MHz": 0.189, "highest_NQR_line_MHz": 0.143}, "H2": {"Vzz_1e21_V_per_m2": 2.86, "asymmetry": 0.06, "isotope": "2H", "quadrupole_coupling_size_MHz": 0.198, "highest_NQR_line_MHz": 0.151}, "H3": {"Vzz_1e21_V_per_m2": 2.72, "asymmetry": 0.03, "isotope": "2H", "quadrupole_coupling_size_MHz": 0.188, "highest_NQR_line_MHz": 0.142}, "H4": {"Vzz_1e21_V_per_m2": 2.79, "asymmetry": 0.04, "isotope": "2H", "quadrupole_coupling_size_MHz": 0.193, "highest_NQR_line_MHz": 0.146}, "H5": {"Vzz_1e21_V_per_m2": 2.82, "asymmetry": 0.03, "isotope": "2H", "quadrupole_coupling_size_MHz": 0.195, "highest_NQR_line_MHz": 0.148}, "H6": {"Vzz_1e21_V_per_m2": 2.78, "asymmetry": 0.07, "isotope": "2H", "quadrupole_coupling_size_MHz": 0.192, "highest_NQR_line_MHz": 0.147}, "H7": {"Vzz_1e21_V_per_m2": 2.87, "asymmetry": 0.04, "isotope": "2H", "quadrupole_coupling_size_MHz": 0.198, "highest_NQR_line_MHz": 0.151}, "H8": {"Vzz_1e21_V_per_m2": 2.81, "asymmetry": 0.03, "isotope": "2H", "quadrupole_coupling_size_MHz": 0.194, "highest_NQR_line_MHz": 0.148}, "H9": {"Vzz_1e21_V_per_m2": 2.75, "asymmetry": 0.04, "isotope": "2H", "quadrupole_coupling_size_MHz": 0.19, "highest_NQR_line_MHz": 0.145}, "H10": {"Vzz_1e21_V_per_m2": 2.66, "asymmetry": 0.06, "isotope": "2H", "quadrupole_coupling_size_MHz": 0.184, "highest_NQR_line_MHz": 0.141}, "H11": {"Vzz_1e21_V_per_m2": 2.67, "asymmetry": 0.06, "isotope": "2H", "quadrupole_coupling_size_MHz": 0.184, "highest_NQR_line_MHz": 0.141}, "H12": {"Vzz_1e21_V_per_m2": 2.77, "asymmetry": 0.04, "isotope": "2H", "quadrupole_coupling_size_MHz": 0.191, "highest_NQR_line_MHz": 0.146}, "H13": {"Vzz_1e21_V_per_m2": 2.67, "asymmetry": 0.04, "isotope": "2H", "quadrupole_coupling_size_MHz": 0.184, "highest_NQR_line_MHz": 0.14}, "H14": {"Vzz_1e21_V_per_m2": 2.85, "asymmetry": 0.06, "isotope": "2H", "quadrupole_coupling_size_MHz": 0.197, "highest_NQR_line_MHz": 0.151}, "H15": {"Vzz_1e21_V_per_m2": 2.71, "asymmetry": 0.04, "isotope": "2H", "quadrupole_coupling_size_MHz": 0.187, "highest_NQR_line_MHz": 0.142}, "O1": {"Vzz_1e21_V_per_m2": -22.2, "asymmetry": 0.67, "isotope": "17O", "quadrupole_coupling_size_MHz": 13.7, "highest_NQR_line_MHz": 3.84}, "O2": {"Vzz_1e21_V_per_m2": -22.5, "asymmetry": 0.61, "isotope": "17O", "quadrupole_coupling_size_MHz": 13.9, "highest_NQR_line_MHz": 3.93}, "O3": {"Vzz_1e21_V_per_m2": -14.2, "asymmetry": 0.36, "isotope": "17O", "quadrupole_coupling_size_MHz": 8.8, "highest_NQR_line_MHz": 2.58}, "N1": {"Vzz_1e21_V_per_m2": -2.39, "asymmetry": 0.05, "Vzz_axis": "at 61° to its shortest bond (to O)", "isotope": "14N", "quadrupole_coupling_size_MHz": 1.18, "highest_NQR_line_MHz": 0.901}, "N2": {"Vzz_1e21_V_per_m2": -8.4, "asymmetry": 0.04, "Vzz_axis": "at 89° to its shortest bond (to C)", "isotope": "14N", "quadrupole_coupling_size_MHz": 4.15, "highest_NQR_line_MHz": 3.16}, "F": {"Vzz_1e21_V_per_m2": 26.5, "asymmetry": 0.02}}}, "ground_state": {"method": "r²SCAN+rVV10", "program": "dft", "energy_above_hull_meV_per_atom": 284, "magnetic_order": "none"}, "notes_on_the_results": {"notes": ["By Löwdin's projections, N1's p orbital along the axis of Vzz holds 1.13 electrons, and the two across it 1.06 each on average; N2's p orbital along the axis of Vzz holds 1.57 electrons, and the two across it 1.18 each on average. These counts move charge from anions to cations, so they compare only between sites with like neighbours, and to about 0.03 electron. In our tests such counts followed large changes of a gradient, but not always those of about 10%.", "The remaining notes are on the crystal's structure and ground state.", "Its volume ends 8% smaller than in the measured structure from which it began. The calculation leaves out thermal and zero-point expansion."]}, "run_times": {"this_property": ["r²SCAN+rVV10 single point with electric field gradients (68 atoms, 80 k-points): 30 s on 16 vCPUs (AMD EPYC).", "r²SCAN+rVV10 single point (68 atoms, 80 k-points): 60 s on 16 vCPUs (AMD EPYC).", "Together these used 24 vCPU-minutes."]}}